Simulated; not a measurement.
{"material": "amorphous As₃₅Se₄₅S₂₀", "family": "infrared chalcogenide glasses", "design": {"base": "Se", "second": "As", "second_percent": 35, "third": "S", "third_percent": 20, "fourth": null, "fourth_percent": 0}, "nominal_atomic_percent": {"As": 35.0, "S": 20.0, "Se": 45.0}, "method": "One cell of this glass, which learned potentials quenched from the melt and DFT then relaxed. One cell's values scatter about the glass's. The melts were cooled under a load, which was chosen to bring six trial glasses near their measured densities. So fast a quench leaves more disorder than a real glass has, and the composition may really crystallise or unmix. VASP then calculated the cells in r²SCAN+rVV10 at one k-point, without spin. A cell counts as relaxed if no force is over 0.15 eV/Å. A learned potential proposes how the ions follow a strain or a field, and directions in which it slides are pinned. That can leave one cell's modulus a fifth too high. The moduli are Voigt's averages, an upper bound. Neighbours are counted within 0.4 Å of the sum of their covalent radii but not across four-membered rings, and their means are over the atoms. The mean bond length averages each kind of bond's median. The formation energy is from the elements' crystals and molecules, whose runs had their own cutoff and k-meshes, with no correction. The electrons' responses are plain r²SCAN's. The spectrum is of independent electrons on a finer mesh, with the empty bands raised by HSE06's shift. Tauc's line is fitted where α is 100,000 to 400,000 per cm. The index is at 1550 nm, from that spectrum alone. The index leaves out the defects' absorption, below the Tauc gap or under 0.25 eV in r²SCAN. A nearly gapless cell's index can be a fifth from the others'.", "check_against_measurements": {"summary": "Against measurements on chalcogenide films and glasses, this method's mean error, and its root-mean-square error in a change, were: density 3% low and 4% (32 cases, and 1 with no value); Young's modulus 14% low and 20% (32 cases); index 7% high and 11% (18 cases); dielectric constant κ 4% high and 24% (8 cases, and 2 with no value); Tauc gap 22% low and 29% (27 cases). Over amorphous materials of all sorts, they were 1% high and 2% for 50 bond lengths, and 1% high and 13% for 53 coordination numbers. Between like materials the Tauc gap did no better than predicting no change. There were too few cases to judge dielectric constant κ. No formation energy or thermal conductivity was compared.", "properties": {"density": {"bar": "met", "least_change_taken_as_resolved": "10%"}, "Young's modulus": {"bar": "missed, with an error in a change of 20%, against a bar of 13% and 44% for predicting no change", "least_change_taken_as_resolved": "22%"}, "refractive index": {"bar": "missed, with an error in a change of 11%, against a bar of 3.5% and 22% for predicting no change", "least_change_taken_as_resolved": "13%"}, "mean bond length": {"bar": "missed, with an error in a change of 2.7% among films, against a bar of 2% and 22% for predicting no change", "least_change_taken_as_resolved": "4%"}, "mean coordination number": {"bar": "missed, with an error in a change of 13% (15% among films), against a bar of 10% and 69% for predicting no change", "least_change_taken_as_resolved": "17%"}}, "failed": {"Tauc gap, between like materials": "an error in a change of 29%, against a bar of 9% and 24% for predicting no change"}}, "atoms_in_the_cell": {"As": 34, "S": 20, "Se": 44}, "density_g_per_cm3": 3.785, "youngs_modulus_gpa": 9.763, "mean_coordination": 2.367, "mean_bond_length_angstrom": 2.37, "formation_energy_ev_per_atom": -0.015, "static_dielectric_constant": 11.324, "refractive_index": 2.633, "tauc_gap_ev": 1.669, "bulk_modulus_gpa": 10.465, "shear_modulus_gpa": 3.631, "electronic_dielectric_constant": 6.804, "hse06_gap_between_levels_at_gamma_ev": 0.938, "failures": [], "structure_from_the_learned_potential": {"cubic_cell_side_angstrom": 14.26, "positions_angstrom": {"As": [[9.915, 12.908, 12.793], [5.949, 11.869, 4.725], [11.198, 6.208, 2.883], [1.356, 0.227, 6.695], [1.873, 8.123, 9.288], [2.794, 3.745, 8.985], [12.35, 12.559, 1.808], [5.292, 4.474, 13.683], [8.763, 10.02, 5.862], [6.669, 3.392, 2.542], [2.791, 2.315, 12.863], [12.004, 12.156, 5.482], [4.559, 0.841, 10.143], [8.911, 3.579, 4.846], [10.766, 8.992, 9.573], [0.181, 14.189, 13.562], [7.634, 7.461, 10.615], [12.657, 3.089, 10.428], [13.985, 4.672, 2.262], [6.48, 13.78, 13.569], [4.2, 7.056, 6.658], [4.76, 12.35, 1.759], [5.626, 7.695, 13.171], [1.453, 12.876, 3.295], [3.05, 3.899, 2.42], [0.754, 5.103, 12.268], [10.921, 8.436, 0.058], [11.343, 5.846, 8.211], [7.374, 5.64, 7.26], [4.762, 10.799, 7.944], [13.18, 11.069, 10.483], [2.813, 6.469, 0.283], [0.796, 5.376, 6.725], [9.214, 10.254, 2.396]], "S": [[6.613, 6.137, 0.253], [4.061, 7.695, 8.815], [6.098, 10.779, 2.709], [3.813, 8.456, 0.054], [7.82, 5.093, 3.528], [12.839, 11.112, 12.799], [0.771, 6.217, 8.866], [8.118, 12.122, 5.245], [10.773, 13.058, 7.232], [5.356, 10.016, 5.897], [7.978, 1.872, 3.59], [4.113, 2.01, 8.266], [12.288, 1.88, 6.75], [11.031, 10.096, 5.603], [12.971, 8.855, 10.244], [1.269, 10.936, 10.378], [6.168, 13.918, 8.977], [10.902, 6.238, 0.627], [1.487, 9.382, 7.462], [7.853, 13.382, 11.865]], "Se": [[9.925, 7.54, 11.378], [13.492, 0.403, 1.51], [4.802, 13.192, 7.399], [9.811, 0.366, 0.301], [13.936, 11.281, 3.15], [1.491, 13.158, 10.268], [2.042, 8.029, 5.831], [2.003, 12.366, 5.622], [5.278, 11.673, 13.775], [12.656, 5.103, 11.776], [13.613, 0.685, 5.348], [14.248, 13.709, 8.547], [10.243, 11.158, 10.264], [2.707, 11.176, 2.125], [11.461, 9.291, 2.298], [1.002, 3.432, 14.03], [0.603, 7.043, 13.719], [11.806, 3.824, 2.821], [6.909, 10.854, 9.177], [9.61, 6.328, 6.541], [0.457, 11.783, 13.688], [13.538, 6.841, 3.182], [7.405, 3.3, 6.726], [1.58, 2.054, 10.863], [7.768, 5.295, 9.594], [12.654, 5.646, 6.224], [8.036, 13.404, 1.178], [8.251, 8.659, 3.94], [1.124, 3.314, 3.754], [5.938, 2.82, 10.546], [6.974, 3.011, 12.642], [11.315, 2.067, 12.158], [7.69, 8.74, 8.55], [10.905, 13.282, 3.613], [10.366, 0.823, 6.566], [2.532, 0.223, 14.036], [4.74, 3.161, 3.995], [8.63, 9.221, 0.301], [0.708, 3.182, 7.862], [4.659, 5.889, 11.822], [2.781, 6.317, 2.689], [3.711, 4.739, 6.75], [11.248, 14.137, 11.198], [10.78, 3.597, 8.941]]}}, "structure_relaxed_by_dft": {"cubic_cell_side_angstrom": 14.298, "positions_angstrom": {"As": [[9.643, 12.912, 12.387], [5.82, 11.858, 4.673], [11.197, 5.932, 3.004], [1.455, 0.099, 6.691], [2.476, 8.285, 9.324], [2.696, 3.478, 9.567], [12.363, 12.481, 1.771], [5.414, 4.225, 13.598], [8.728, 10.419, 6.079], [6.665, 3.499, 2.882], [2.904, 2.027, 12.878], [11.966, 12.369, 5.454], [5.118, 1.024, 9.955], [8.968, 3.697, 5.079], [10.633, 8.937, 9.702], [0.133, 14.049, 13.538], [7.382, 7.942, 10.668], [12.567, 2.936, 10.551], [13.889, 4.333, 2.149], [6.35, 13.715, 13.693], [3.947, 7.24, 6.026], [4.738, 12.129, 1.73], [5.848, 7.513, 13.456], [1.419, 12.832, 3.272], [3.121, 3.924, 2.42], [0.791, 4.847, 12.267], [10.81, 8.188, 0.335], [11.616, 5.857, 8.386], [7.818, 5.992, 7.483], [4.767, 11.11, 8.038], [13.113, 11.046, 10.317], [2.907, 6.355, 0.182], [0.935, 5.556, 7.315], [9.237, 10.03, 2.759]], "S": [[6.451, 5.806, 0.576], [4.333, 7.573, 8.221], [5.943, 10.529, 2.806], [3.912, 8.358, 0.013], [7.877, 5.198, 3.722], [12.515, 11.395, 12.56], [1.054, 6.514, 9.315], [7.979, 12.334, 5.061], [10.626, 13.395, 7.067], [5.383, 10.117, 6.079], [7.891, 1.974, 3.993], [4.16, 2.29, 8.314], [12.539, 1.934, 6.718], [10.962, 10.338, 5.592], [12.839, 8.809, 10.313], [1.248, 10.786, 10.472], [6.492, 0.066, 8.4], [10.833, 5.962, 0.753], [1.622, 9.562, 7.668], [7.493, 13.642, 11.798]], "Se": [[9.366, 8.61, 11.826], [13.587, 0.259, 1.457], [4.817, 13.444, 7.292], [9.874, 0.066, 0.042], [13.923, 11.235, 3.195], [1.579, 12.949, 10.21], [1.677, 8.198, 5.952], [2.037, 12.285, 5.602], [5.329, 11.501, 13.798], [12.708, 4.932, 11.912], [13.827, 0.742, 5.293], [0.044, 13.625, 8.516], [10.471, 11.265, 9.556], [2.547, 11.156, 1.948], [11.446, 9.042, 2.541], [1.113, 3.193, 14.059], [0.734, 6.891, 13.55], [11.802, 3.535, 3.026], [6.935, 11.213, 9.19], [10.076, 6.475, 6.591], [0.085, 11.633, 13.677], [13.567, 6.529, 3.103], [7.588, 3.639, 7.075], [1.653, 1.708, 10.84], [8.318, 5.859, 9.814], [13.026, 5.771, 6.382], [8.133, 13.138, 1.0], [8.2, 8.668, 4.484], [1.176, 3.083, 3.549], [6.391, 3.041, 10.448], [7.332, 3.078, 12.587], [10.971, 1.979, 12.071], [7.679, 9.092, 8.571], [10.894, 13.343, 3.493], [10.533, 1.135, 6.297], [2.548, 14.191, 13.868], [4.626, 3.512, 4.31], [8.516, 8.908, 0.754], [0.723, 3.312, 8.166], [4.957, 5.869, 11.871], [2.614, 6.3, 2.577], [2.977, 4.998, 6.079], [10.756, 14.288, 10.746], [10.912, 3.618, 8.867]]}}, "run_times": ["melt and quench on a learned NEP in LAMMPS, and an anneal on PET-MAD-S 1.6, 6 runs (98 to 102 atoms): 1,254 to 1,806 s each on 4 vCPUs (AMD EPYC).", "r²SCAN+rVV10 relaxation in VASP, 6 runs (98 to 102 atoms): 497 to 2,151 s each on 16 vCPUs (AMD EPYC).", "r²SCAN response to a field in VASP, 4 runs (98 to 102 atoms): 1,956 to 2,791 s each on 16 vCPUs (AMD EPYC).", "r²SCAN+rVV10 force constants in VASP, 4 runs (98 to 102 atoms): 728 to 1,399 s each on 16 vCPUs (AMD EPYC).", "r²SCAN+rVV10 elastic constants in VASP, 6 runs (98 to 102 atoms): 788 to 1,705 s each on 16 vCPUs (AMD EPYC, Intel Xeon).", "HSE06 levels in VASP, 4 runs (98 to 102 atoms): 197 to 268 s each on 16 vCPUs (AMD EPYC).", "r²SCAN optical spectrum in VASP, 4 runs (98 to 102 atoms): 378 to 904 s each on 16 vCPUs (AMD EPYC, Intel Xeon)."]}